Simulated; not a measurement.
{"formula": "CsH", "space_group": "Fm-3m", "property": "relaxed structure and ground state", "method": {"name": "LDA", "program": "dft", "in_general": "The crystal is relaxed with density functional theory in a plane-wave PAW code, using LDA, the local density approximation, with spin. DFT starts from a learned potential's guess (PET-MAD or PET-OMat) where that lies near the starting structure, and from the starting structure too where the guess goes far. A few collinear magnetic orders are tried wherever a moment survives, and the relaxation keeps the starting symmetry unless such an order lowers it. All this is at 0 K, for perfectly ordered crystals, without zero-point energy, spin–orbit coupling, a Hubbard U or long-range dispersion forces.", "caveats": ["Its PAW files were made for PBE, and in tests two programs' LDA formation energies typically differed by 0.01 eV per atom, and by 0.02 in oxides."]}, "structure": {"cell": {"a": 6.096}, "sites": [["Cs", "4a", 0, 0, 0], ["H", "4b", 0.5, 0.5, 0.5]], "relaxed_in": "LDA", "starting_structure": "a measured one from the Crystallography Open Database", "before_relaxation": {"space_group": "Fm-3m", "cell": {"a": 6.376}, "sites": [["Cs", "4a", 0, 0, 0], ["H", "4b", 0.5, 0.5, 0.5]]}}, "values": {"volume_Å3_per_atom": 28.32, "density_g_per_cm3": 3.93, "formation_energy_eV_per_atom": -0.29, "band_gap_eV": 1.75, "least_direct_gap_eV": 1.75, "magnetic_order": "none"}, "measured": ["Measured at an unlisted temperature: a = 6.376 Å (Wyckoff, Crystal Structures, volume 1, 1963; COD 9008622). The relaxed volume is 12.6% smaller."], "notes_on_the_results": {"notes": ["Relaxed CsH: space group Fm-3m, 2 atoms in the primitive cell, 28.32 Å³ per atom, 3.93 g/cm³", "Neighbours: Cs has 6 H at 3.05 Å [CsH₆ octahedron]. H has 6 Cs at 3.05 Å.", "Formation energy: −0.290 eV per atom, from bcc Cs (space group Im-3m) and H₂ molecules.", "Magnetism: no moments survive from a start with parallel spins.", "Band gap (LDA): 1.75 eV, direct, at L."]}, "run_times": {"this_calculation": ["LDA single point, 2 runs (2 atoms): 1 s (5×5×5 k-mesh, spin-polarised) and 1 s (9×9×9 k-mesh) on 4 vCPUs (AMD EPYC).", "LDA relaxation (2 atoms, 5×5×5 k-mesh, 5 steps): 3 s on 4 vCPUs (AMD EPYC).", "LDA single point with band energies, 2 runs (2 atoms, 6×6×6 k-mesh): 1 s (bands at 46 k-points) and 1 s (bands at 3 k-points) on 4 vCPUs (AMD EPYC).", "Together these used 28 vCPU-seconds."]}}